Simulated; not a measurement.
{"formula": "Sr2ScTaO6", "space_group": "P2_1/c", "property": "orbital make-up of the electronic states", "method": {"name": "r²SCAN, with Löwdin's projections of the states", "program": "our DFT code", "known_error": "In our tests on 61 crystals, our DFT code and VASP agreed within 0.05 eV on a centre and 1 point on a share nine times in ten, but another choice of orbitals often changes a share by 10 to 60% of itself, and typically moves a centre by 0.1 eV, or by 0.3 for an early metal's d and 0.7 for a metal's p."}, "notes": ["Our DFT code projects the states on free atoms' orbitals, made orthogonal by Löwdin's method, and our own script averages over energy, so counts and shares are approximate.", "A shell's centre is the mean energy of the middle 80% of its filled states, over all its element's atoms, and its marks are the means around their 10% and 90% points. Its count includes its share of the bonds, so a formally empty shell has one too.", "What a shell has below the lowest energy that is counted, as in the 2s bands of N, O and F, is left out, so its count can be short.", "Energies are from the valence-band top, and states are counted down to −12 eV. A shell may have gaps between its marks, so its centre is a mean and needn't be a level. Weight in a distant band can pull a mark far out, and the centre too.", "The shares of the highest filled and the lowest empty state are means over any states that are degenerate with them. Those within 0.3 eV can differ, since a flatter band nearby can outweigh that state.", "The rest of the states lies in shells that aren't named, such as most elements' outer s, or in no orbital, as between the atoms. Most metals' empty p shells aren't projected on, so their neighbours' counts and shares take in part of that weight.", "The empty d shell of Sr is projected on for the shares, and not for the counts.", "The d shells of Sr and Sc are wide enough to take in part of the neighbours' states, so their weight in the filled states can be too high.", "These states are calculated without spin–orbit coupling, which would split Ta 5d.", "The remaining notes are on the crystal's structure and ground state.", "In a wide-gap oxide of Ti, V, Nb, Ta, Mo or W, the gap in r²SCAN is typically 0 to 15% below the measured edge of absorption, by our tests."], "structure": {"cell": {"a": 5.703, "b": 5.704, "c": 9.862, "beta": 125.28}, "sites": [["Sr", "4e", 0.2539, 0.0201, 0.7499], ["Sc", "2a", 0, 0, 0], ["Ta", "2d", 0.5, 0, 0.5], ["O", "4e", 0.197, 0.0098, 0.2569], ["O", "4e", 0.2619, 0.7173, 0.0309], ["O", "4e", 0.3153, 0.2299, 0.0316]], "relaxed_in": "r²SCAN", "starting_structure": "a calculated one from the Materials Project"}, "values": {"filled_shells": {"Sc 3d": {"electrons_per_atom": 1.2, "centre_eV": -2.39, "lower_mark_eV": -3.8, "upper_mark_eV": -0.9}, "Ta 5d": {"electrons_per_atom": 2.4, "centre_eV": -3.32, "lower_mark_eV": -3.9, "upper_mark_eV": -2.4}, "O 2p": {"electrons_per_atom": 5.1, "centre_eV": -1.78, "lower_mark_eV": -3.7, "upper_mark_eV": -0.4}}, "shares_within_0.3_eV_of_the_valence_band_top_percent": {"O 2p": 96, "Sr 4d": 2, "the rest": 2}, "shares_within_0.3_eV_of_the_conduction_band_bottom_percent": {"Ta 5d": 50, "Sc 3d": 37, "O 2p": 6, "Sr 4d": 6, "the rest": 2}, "shares_of_the_highest_filled_state_percent": {"O 2p": 96, "Sr 4d": 2, "the rest": 1}, "shares_of_the_lowest_empty_state_percent": {"Ta 5d": 48, "Sc 3d": 39, "Sr 4d": 7, "O 2p": 5, "the rest": 1}}, "ground_state": {"method": "r²SCAN", "program": "our DFT code", "energy_above_hull_meV_per_atom": 0, "magnetic_order": "none"}, "run_times": {"this_property": ["Our DFT code, r²SCAN single point with density of states, 2 runs (20 atoms, 75 k-points, 700-point k-mesh for the density of states): 40 to 42 s each on 16 vCPUs (AMD EPYC).", "Of these, the runs added for the analysis of the shells (methods run: r²SCAN) used 11 vCPU-minutes.", "Of these, the runs added for the analysis of the band edges (methods run: r²SCAN) used 11 vCPU-minutes.", "A calculation may also rest on runs that weren't added for it."]}}